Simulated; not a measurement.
{"formula": "MgSi", "space_group": "P2_1/m", "property": "Bader charges", "method": {"name": "r²SCAN, with Bader's analysis of the density", "program": "our DFT code", "known_error": "In our tests on over 100 crystals, our DFT code's and VASP's mean charges of an element differed by 0.01 e in the median, and by about 0.3 e at most, in perchlorates, where our DFT code's match a calculation with all the electrons."}, "notes": ["Sites are numbered by element in the order of the structure's list, and are given only where an element's atoms differ by 0.05 e or more.", "A Bader charge is not an oxidation state: in a salt it's usually smaller, and in an alloy it also counts how the atoms share the space.", "Our own script averages the atoms' charges, and gives any maximum of the density on a bond between two like atoms of a non-metal or metalloid to those atoms.", "Electrons between the atoms, as in an electride, count as an atom's unless the density has a maximum there."], "values": {"mean_charges_e": {"Mg": 1.58, "Si": -1.58}, "charges_of_unlike_sites_e": {"Si1": -1.61, "Si2": -1.57, "Si3": -1.55}, "mean_basin_volumes_Å3": {"Mg": 6.8, "Si": 31.0}}, "structure": {"cell": {"a": 5.167, "b": 3.609, "c": 12.274, "beta": 97.36}, "sites": [["Mg", "2e", 0.0384, 0.25, 0.2777], ["Mg", "2e", 0.2524, 0.25, 0.9437], ["Mg", "2e", 0.425, 0.25, 0.6111], ["Si", "2e", 0.5209, 0.25, 0.2092], ["Si", "2e", 0.7336, 0.25, 0.8738], ["Si", "2e", 0.8959, 0.25, 0.5389]], "relaxed_in": "r²SCAN", "starting_structure": "a calculated one from the Open Quantum Materials Database"}, "ground_state": {"method": "r²SCAN", "program": "our DFT code", "energy_above_hull_meV_per_atom": 120, "magnetic_order": "none"}, "run_times": {"this_property": ["Our DFT code, r²SCAN single point with Bader charges (12 atoms, 378 k-points): 12 s on 16 vCPUs (AMD EPYC)."]}}